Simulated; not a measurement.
{"formula": "Ca6PdPt2", "space_group": "Immm", "property": "plasma frequency and Fermi velocity", "method": {"name": "r²SCAN", "program": "The DFT code and BoltzTraP2 26.3.1", "known_error": "In our tests on 28 metals, its plasma frequencies missed the measured ones by 13% in the median and were mostly too high, most of all in the magnets Fe and FeSn, at 1.7 and 2.6 times the measured."}, "notes": ["BoltzTraP2 interpolated the bands from 980 irreducible k-points. The sums over the Fermi surface are at 300 K, without spin–orbit coupling. The plasma frequency is Drude's, unscreened. All electrons are taken to have one mean free path λ, which isn't calculated. Correlations that make electrons heavier are left out."], "structure": {"cell": {"a": 4.925, "b": 6.969, "c": 14.782}, "sites": [["Ca", "4g", 0, 0.2532, 0], ["Ca", "8l", 0, 0.2484, 0.332], ["Pd", "2b", 0, 0.5, 0.5], ["Pt", "4j", 0.5, 0, 0.3334]], "relaxed_in": "r²SCAN", "starting_structure": "a calculated one from the Alexandria database"}, "values": {"plasma_frequency_eV": 2.71, "rms_fermi_velocity_1e5_m_per_s": 5.62, "resistivity_times_mean_free_path_1e-16_ohm_m2": 38.5, "lowest_plasma_frequency_eV": 2.65, "highest_plasma_frequency_eV": 2.76, "resistivity_times_mean_free_path_along_best_axis_1e-16_ohm_m2": 37.7, "resistivity_times_mean_free_path_along_worst_axis_1e-16_ohm_m2": 40.2}, "ground_state": {"method": "r²SCAN", "program": "dft", "energy_above_hull_meV_per_atom": 39, "magnetic_order": "none"}, "notes_on_the_results": {"notes": ["The plasma frequency is 2.76 eV along b, 2.73 along a and 2.65 along c, with a root mean square of 2.71. On their own k-mesh, these sums have 0.25 states per eV and atom at the Fermi level.", "The resistivity times λ is 37.7 × 10⁻¹⁶ Ω m² along a, 37.7 along b and 40.2 along c, with a harmonic mean of 38.5."]}, "run_times": {"this_property": ["r²SCAN single point with band energies, 7 runs (9 atoms, 200 k-points): from 8 s (bands at 65 k-points) to 22 s (bands at 980 k-points) on 16 vCPUs (AMD EPYC), summing to 1.8 min.", "BoltzTraP2, band interpolation and Boltzmann transport, 4 runs (9 atoms, 5 bands): from 3 s (162 irreducible k-points) to 8 s (980 irreducible k-points) on 4 vCPUs (AMD EPYC), summing to 19 s.", "Together these used 30 vCPU-minutes."]}}